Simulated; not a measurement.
{"formula": "Y(CO3)2", "space_group": "I-42d", "property": "pair of antisites", "of": {"defect": "C and O on each other's sites", "charge": 0}, "method": {"name": "r²SCAN supercell, relaxed in a fixed cell", "program": "dft", "known_error": "It wasn't checked against measurement; in our tests larger cells changed it by up to 0.52 eV, and may change it by more where the two atoms aren't neighbours or leave their sites."}, "notes": ["An element's sites are numbered in the order in which the structure lists them.", "The remaining notes are on the crystal's structure and ground state.", "r²SCAN can give a metal moments that are too large, or that the real one lacks, and can choose the wrong order."], "caution": "Some of these results are doubtful; see the notes after them.", "structure": {"cell": {"a": 7.811, "c": 6.809}, "sites": [["Y", "4a", 0, 0, 0], ["C", "8d", 0.3127, 0.25, 0.125], ["O", "8d", 0.1482, 0.25, 0.125], ["O", "16e", 0.1058, 0.1436, 0.7291]], "relaxed_in": "r²SCAN", "starting_structure": "a calculated one from the Alexandria database"}, "values": {"energy_to_exchange_two_nearby_atoms_eV": null}, "ground_state": {"method": "r²SCAN", "program": "dft", "energy_above_hull_meV_per_atom": 128, "magnetic_order": "ferromagnetic", "kind_of_order_is_decided_in_this_method": false}, "notes_on_the_results": {"notes": ["Another defect let the crystal relax to a form that is 10 meV per atom lower, so the crystal is unstable at 0 K, and these numbers are for the undistorted form.", "Its energy isn't settled. With both atoms back on their own sites, the supercell doesn't return to the crystal's state, but stays 0.28 eV above it. In a supercell of 72 atoms that repeats every 10.4 Å, the calculation gave 3.65 eV for the exchange of C–O2 (1.26 Å). Relaxed again without the swap, the supercell stays 0.28 eV above the undistorted crystal, so the swap is set against the undistorted one, with only 0.05 eV taken off for that. A lone swap's energy in this crystal may be very different, so nothing here counts as a value. A learned potential (PET-OMat) finds the crystal itself ready to distort, which may be its own error, so DFT started from the undistorted crystal. Other minima weren't looked for, and one may be lower.", "The remaining notes are on the crystal's structure and ground state.", "The magnetic order is undecided, since a rougher run with opposed spins, which are slight within the atomic spheres, ended near or below parallel spins and wasn't followed up.", "The crystal's carriers and moments are those of holes in its anions' p bands. A functional without exact exchange spreads such holes too far, and so can a hybrid on the same symmetric structure. A real crystal would probably trap them, on single anions or in bonds between two, and not be a magnetic metal."]}, "run_times": {"this_property": ["The learned potential PET-OMat, relaxations of a supercell with an antisite pair (72 atoms, 2 defect positions): 2.2 min on 16 vCPUs (AMD EPYC).", "r²SCAN relaxation in a fixed cell, 3 runs (72 atoms, 3×3×3 k-mesh, spin-polarised): from 3.2 min (16 steps) to 12 min (27 steps) on 16 vCPUs, summing to 21 min.", "r²SCAN single point, 3 runs (spin-polarised): from 23 s (18 atoms, 768 k-points) to 12 min (72 atoms, 192 k-points) on 16 vCPUs (AMD EPYC), summing to 20 min.", "r²SCAN single point (18 atoms, 108 k-points, spin-polarised): 19 s on 4 vCPUs (Intel Xeon).", "Together these used 12 vCPU-hours.", "Its runs, timed or not, include those on the perfect crystal."]}}